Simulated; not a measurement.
{"formula": "SrLaNiO4", "space_group": "Cmcm", "property": "lattice thermal conductivity", "of": {"temperature_K": 600}, "method": {"name": "the phonons' Boltzmann equation with three-phonon, four-phonon and isotope scattering but none by electrons or spins, and wave-like tunnelling between branches, on forces from r²SCAN+U", "program": "The DFT code, phono3py 4.13 and FourPhonon 1.3, with our own scripts for the force constants", "known_error": "In our tests near 300 K, some in PBEsol, crystals that were too anharmonic for this method or had imaginary modes came out at 0.3 to 4 times the measured value."}, "notes": ["The crystal is taken as perfectly ordered, and any mixing of its elements on one kind of site, as in a solid solution, would usually lower the conductivity, and greatly if their masses differ widely.", "The forces are those of the ferromagnetic state that was calculated, at 0 K. Heat that the spins carry is left out, and so is their scattering of phonons. That scattering would lower the lattice's part, above all where the spins are disordered. In r²SCAN+U the crystal has no gap, or one of under 0.1 eV. Heat that electrons carry, which is most of a good metal's, is left out, and so is their scattering of phonons. In our test, InAs, InSb and black phosphorus, whose calculated gaps are under 0.1 eV, came within 13% of their measured conductivities. Cu, TiC and θ-TaN came within 15% of the lattice's part in published calculations that have that scattering, but W was 4 times as high. Al was about 2 to 3.5 times as high as published even without it. TiN, HfN, TaC and NbC, which were checked for their high values, were 4 to 9 times as high as published lattice parts.", "An element's sites are numbered in the order in which the structure lists them.", "The supercells' electrons are smeared by 0.2 eV, which weakens any anomaly that comes from the Fermi surface.", "Wavevectors q are in the reciprocal axes of the conventional cell. After ≡ comes the shortest equivalent one.", "The remaining notes are on the crystal's structure and ground state.", "r²SCAN+U can choose the wrong magnetic order, or give one to a crystal that really has none."], "caution": "Some of these results are doubtful; see the notes after them.", "values": {"conductivity_W_per_m_K": null}, "structure": {"cell": {"a": 5.404, "b": 12.426, "c": 5.419}, "sites": [["Sr", "4c", 0, 0.1072, 0.25], ["La", "4c", 0, 0.3862, 0.25], ["Ni", "4c", 0, 0.7503, 0.25], ["O", "4c", 0, 0.5797, 0.25], ["O", "4c", 0, 0.9102, 0.25], ["O", "8d", 0.25, 0.25, 0]], "relaxed_in": "r²SCAN+U (U = 2.4 eV on Ni)", "starting_structure": "a calculated one from the Materials Project"}, "ground_state": {"method": "r²SCAN+U", "program": "dft", "energy_above_hull_meV_per_atom": 9, "magnetic_order": "ferromagnetic", "kind_of_order_is_decided_in_this_method": false}, "notes_on_the_results": {"notes": ["The conductivity isn't settled, since at 600 K the calculated widths of its phonons are on average 9.2% of their frequencies, and we trust this perturbation theory only up to 8%. The fitted force constants give no imaginary phonon.", "The solution itself came to 2.35 W/(m K), as a mean over directions. That and the figures below may be far off, and count as no values. In our tests, crystals that were too anharmonic mostly came out at 0.4 to 0.9 times their measured conductivities, but CuI at 4 times. The force constants were fitted to the forces in 100 randomly displaced supercells, without the long-range forces of Born charges, which need a gap.", "By direction, the solution came to 2.60 W/(m K) along a, 1.80 along b and 2.65 along c.", "The heat capacity is 3.05 MJ/(m³ K). In displacements as large as classical thermal motion's, the cubic forces are 23% of the harmonic ones. The strongest bonds set that figure, which says little of a loosely held atom. Over all the modes, most of which carry little heat, the phonons' widths are on average 9.2% of their frequencies. Four-phonon collisions make 16% of the scattering of those that carry the heat.", "Half of the heat is carried by phonons below 83 cm⁻¹, and nine tenths below 504, in a spectrum that reaches 627. Half is carried by free paths of over 3.1 nm, in modes that hold 1.8% of the heat capacity. Half is carried by phonons that are faster than 3.4 km/s, and half by those that live longer than 1.1 ps. These medians follow whichever modes still carry the heat, so more scattering can raise them.", "By frequency, in steps of 100 cm⁻¹ from zero, the shares of the heat are 53, 11, 5, 6, 10 and 13%, with 1% above 600. By branch, counted from the lowest at each wavevector, the first 6 carry 21, 22, 10, 0, 1 and 1%, and the other 36 together 45%.", "These are the 8 modes with the largest shares of the heat on this mesh of 486 wavevectors, each with its number of equivalent wavevectors, its frequency, speed and lifetime, and their joint share: branch 1 at q = (0, 0, 1/9), ×2, 24 cm⁻¹, 3.5 km/s, 31 ps, 3.6%; branch 1 at q = (1/9, 0, 0), ×2, 24 cm⁻¹, 3.5 km/s, 26 ps, 3.0%; branch 1 at q = (0, 1/3, 0), ×2, 30 cm⁻¹, 3.2 km/s, 20 ps, 2.8%; branch 2 at q = (1/9, 0, 1/9), ×4, 34 cm⁻¹, 3.5 km/s, 12 ps, 2.6%; branch 2 at q = (0, 1/3, 0), ×2, 30 cm⁻¹, 3.2 km/s, 16 ps, 2.2%; branch 2 at q = (1/9, 1/3, 1/9), ×8, 43 cm⁻¹, 3.0 km/s, 5.6 ps, 1.8%; branch 3 at q = (0, 0, 1/9), ×2, 41 cm⁻¹, 5.7 km/s, 5.3 ps, 1.6%; branch 3 at q = (1/9, 0, 0), ×2, 40 cm⁻¹, 5.6 km/s, 5.5 ps, 1.6%. The modes nearest Γ also stand for the longer waves that the mesh misses, so their shares, and those of the lowest frequencies, depend on the mesh. The four-phonon rates are sampled at random, so the lifetime and share of a mode that is scattered mostly that way can be far off.", "It would be 16% higher without four-phonon scattering, the same with one isotope of each element, and 2% lower by relaxation times, which treat every collision as resisting the flow. Tunnelling between modes gives 31% of it, or 0.72 W/(m K), which is left out of the shares of the heat above. Our own correction for the longest sound waves, which phono3py's mesh samples poorly, gives 8% of the conductivity. In grains of 100 nm, whose walls scatter every phonon, it is 2.15 W/(m K), or 91% as much. That includes 0.72 W/(m K) of tunnelling, which was calculated again with the walls' scattering added to the modes' widths. Of the heat in those grains, tunnelling aside, half is carried below 119 cm⁻¹ and nine tenths below 506, and the lowest three branches carry 47%. With tunnelling, the conductivity within such a grain is 2.39 W/(m K) along a, 1.63 along b and 2.41 along c. Tunnelling isn't calculated again for the mean values without four-phonon scattering and with one isotope of each element, but is held at 0.72 W/(m K).", "By the fitted force constants, the lowest optical mode at Γ is 87 cm⁻¹, moving the atoms mostly along c, with 55% of its kinetic energy on O (37% on O1 and 15% on O3), 30% on La and 12% on Sr; and the lowest mode of the waves that double the cell, at the zone-boundary point q = (1, 0, 0) ≡ (0, 1, 0), is 68 cm⁻¹, moving the atoms mostly along c, with 61% of its kinetic energy on La, 14% on Sr, 13% on O and 12% on Ni. A mode can be low because its atoms are heavy, so these shares needn't show which atom is held most loosely.", "At 600 K its phonons are strongly damped. Heat then also shifts their frequencies, which is left out, and can change the value by a third or more.", "A separate calculation of its harmonic spectrum, by frozen waves, found no imaginary mode at its own wavevectors.", "The remaining notes are on the crystal's structure and ground state.", "The crystal lies 9 meV per atom above another structure of this formula, one from our own calculations in space group Cmmm.", "The magnetic order is undecided, since the lowest states are too close to rank with confidence.", "The crystal comes out as a metal with its U, which suits insulators: a U favours moments, and an order of charges or orbitals that would open a gap can be missed."]}, "run_times": {"this_property": ["Drawing of randomly displaced supercells: 3 s on 4 vCPUs (AMD EPYC).", "r²SCAN+U single point, 104 runs (spin-polarised): from 38 s (42 atoms, 30 k-points) to 3.2 min (70 atoms, 48 k-points) on 16 vCPUs, summing to 2.7 h.", "phono3py and FourPhonon, phonon Boltzmann transport with three-phonon scattering and randomly sampled four-phonon processes, after a fit of force constants to given forces (14 atoms, 486 three-phonon q-points): 3.6 min on 16 vCPUs (Intel Xeon).", "Together these used 45 vCPU-hours."]}}